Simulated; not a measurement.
{"formula": "CsHSeO3", "space_group": "P-1", "property": "refractive index and optical absorption", "method": {"name": "r²SCAN by independent particles, moved to HSE06's gap, without excitons, local fields, phonons or spin–orbit coupling", "program": "dft", "known_error": "In our tests on 54 crystals with direct gaps over 1.2 eV, it missed the refractive index measured below the gap by 3% on average, while Abbe numbers were about a quarter too high, and absorption near the edge was often only half the measured."}, "notes": ["Local fields, which are strong in a molecule or a molecular ion, would lower the index most along its bonds, and can halve the birefringence.", "Coordinates of k are in the reciprocal axes of the conventional cell.", "The remaining notes are on the crystal's structure and ground state.", "The gap in r²SCAN is typically 20 to 30% too narrow, by our tests."], "structure": {"cell": {"a": 5.558, "b": 6.149, "c": 7.099, "alpha": 110.33, "beta": 107.21, "gamma": 91.26}, "sites": [["Cs", "2i", 0.136, 0.3601, 0.2644], ["H", "2i", 0.2646, 0.9073, 0.4609], ["Se", "2i", 0.4437, 0.173, 0.8136], ["O", "2i", 0.2624, 0.8508, 0.2044], ["O", "2i", 0.2679, 0.9053, 0.6017], ["O", "2i", 0.3457, 0.3817, 0.7237]], "relaxed_in": "r²SCAN", "starting_structure": "a calculated one from the Open Quantum Materials Database"}, "values": {"refractive_index_at_long_wavelengths": 1.69, "electronic_permittivity": 2.85, "refractive_index_at_589_nm": 1.71, "refractive_index_at_589_nm_by_polarisation": {"at 10° from c": 1.65, "at 41° from a": 1.72, "at 30° from b": 1.76}, "birefringence_at_long_wavelengths": 0.1, "birefringence_at_589_nm": 0.109, "abbe_number": 44, "onset_of_direct_absorption_at_1_per_μm_eV": 5.94, "onset_above_band_gap_eV": 0.21, "onset_of_direct_absorption_at_10_per_μm_eV": 6.37, "direct_absorption_at_589_nm_per_μm": 0, "efficiency_of_an_ideal_solar_cell_0.5_μm_thick_by_direct_absorption_percent": 0.0}, "ground_state": {"method": "r²SCAN", "program": "dft", "energy_above_hull_meV_per_atom": 0, "magnetic_order": "none"}, "notes_on_the_results": {"notes": ["Every transition is moved up by 1.00 eV, which makes the least direct gap 5.89 eV, as in HSE06. The band gap in HSE06 is 5.73 eV, and without phonons nothing is absorbed between the two.", "The transition across r²SCAN's least direct gap, at a point near k = (0.2, 0.14, −0.02), is weak: its Kane energy 2|p|²/m is 0.12 eV, as a mean over polarisations. The first transition at that point whose mean Kane energy is 1 eV or more lies 0.59 eV higher.", "Some polarisation reaches 1 per μm at 5.90 eV, and at 6.32 eV all of them do, a spread of 0.42 eV. The first polarisation lies at 18° from c and the last at 24° from a, 67° apart.", "Up to 13 eV, the mean ε₂, smoothed by 0.1 eV, has 5 peaks, of which the lowest in energy and the most prominent are 2.7 at 6.7 eV, 2.1 at 9.4 eV, 2.8 at 11.0 eV and 2.6 at 12.7 eV.", "The onsets share the error of HSE06's gap. In our tests on crystals other than halides to which it gave 4 to 6 eV, HSE06 missed 14 measured band gaps by 0.4 eV on average, nearly always too narrow, and 28 edges of absorption by as much, either way."]}, "run_times": {"this_property": ["HSE06 single point with band energies (12 atoms, 36 k-points, bands at 8 k-points): 13 s on 16 vCPUs (AMD EPYC).", "r²SCAN single point with independent-particle optics (12 atoms, 96 k-points, 48-point k-mesh for the optics, 88 bands, k·p interpolation between the k-points): 51 s on 4 vCPUs (Intel Xeon).", "r²SCAN single point with independent-particle optics (12 atoms, 96 k-points, 1 k-point for the optics, 27 empty bands): 29 s on 4 vCPUs (Intel Xeon).", "Together these used 8.8 vCPU-minutes."]}}